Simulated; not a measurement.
{"formula": "LaYAu2Si2", "space_group": "P-3m1", "property": "Bader charges", "method": {"name": "r²SCAN, with Bader's analysis of the density", "program": "our DFT code", "known_error": "In our tests on over 100 crystals, our DFT code's and VASP's mean charges of an element differed by 0.01 e in the median, and by about 0.3 e at most, in perchlorates, where our DFT code's match a calculation with all the electrons."}, "notes": ["A Bader charge is not an oxidation state: in a salt it's usually smaller, and in an alloy it also counts how the atoms share the space.", "Our own script averages the atoms' charges, and gives any maximum of the density on a bond between two like atoms of a non-metal or metalloid to those atoms.", "Electrons between the atoms, as in an electride, count as an atom's unless the density has a maximum there.", "The values leave out spin–orbit coupling."], "structure": {"cell": {"a": 4.315, "c": 8.172}, "sites": [["La", "1a", 0, 0, 0], ["Y", "1b", 0, 0, 0.5], ["Au", "2d", "1/3", "2/3", 0.2715], ["Si", "2d", "1/3", "2/3", 0.7428]], "relaxed_in": "r²SCAN", "starting_structure": "a calculated one from the Open Quantum Materials Database"}, "values": {"mean_charges_e": {"La": 1.63, "Y": 1.84, "Au": -1.44, "Si": -0.3}, "mean_basin_volumes_Å3": {"La": 22.1, "Y": 15.2, "Au": 26.8, "Si": 20.4}}, "ground_state": {"method": "r²SCAN", "program": "our DFT code", "energy_above_hull_meV_per_atom": 0, "magnetic_order": "none"}, "notes_on_the_results": {"notes": ["The remaining notes are on the crystal's structure and ground state.", "The crystal's relaxation began in space group P3m1 with 6 atoms in the primitive cell, and ended within 0.03 Å of the higher symmetry of space group P-3m1."]}, "run_times": {"this_property": ["Our DFT code, r²SCAN single point with Bader charges (6 atoms, 882 k-points): 31 s on 4 vCPUs (AMD EPYC)."]}}